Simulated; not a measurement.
{"formula": "AsTe", "space_group": "C2", "property": "spontaneous polarisation and its reversal", "method": {"name": "r²SCAN+rVV10, with a search for a non-polar structure from which the Berry phase could be followed, at 0 K", "program": "The DFT code, with our own scripts for that search", "known_error": "In our tests on eight crystals a second program repeated the reference's energy within about 4 meV per atom, but those references all had sound paths to their crystals, and lay less than 200 meV per atom above them."}, "notes": ["The reference was relaxed with its symmetry held, and is given with its own axes, origin and order of sites.", "The search went on to far references, which take a large shear, or a shift of over 1.2 Å for some atom or 0.56 Å as a root mean square.", "References were sought only in the crystal's primitive cell. An antipolar order that needs a larger cell wasn't tried, and could lie far lower, even below the crystal.", "Beside a near reference, a far one is taken for the top of the polar well only where a firm path with a low barrier leads to it.", "The values leave out spin–orbit coupling.", "The remaining notes are on the crystal's structure and ground state.", "Without spin–orbit coupling, a narrow gap in r²SCAN+rVV10 of a compound of Sb, Te, Hg or Tl can be too wide as well as too narrow."], "caution": "The crystal's structure or ground state is in some doubt; see the notes after the results.", "values": {"spontaneous_polarisation_μC_per_cm2": null, "switching_barrier_upper_bound_meV_per_atom": null, "polar_well_depth_upper_bound_meV_per_atom": 27.2, "ideal_switching_field_upper_bound_MV_per_cm": null, "reference_energy_above_the_crystal_meV_per_atom": 27.2, "reference_structure": {"space_group": "C2/m", "cell": {"a": 7.527, "b": 5.554, "c": 5.948, "beta": 96.31}, "sites": [["As", "4i", 0.1443, 0, 0.1194], ["Te", "4i", 0.3113, 0, 0.7537]]}}, "structure": {"cell": {"a": 7.685, "b": 5.753, "c": 5.791, "beta": 90.57}, "sites": [["As", "4c", 0.1308, 0, 0.3764], ["Te", "4c", 0.1741, 0.4404, 0.2533]], "relaxed_in": "r²SCAN+rVV10", "starting_structure": "a calculated one from the Alexandria database"}, "ground_state": {"method": "r²SCAN+rVV10", "program": "dft", "energy_above_hull_meV_per_atom": 98, "magnetic_order": "none"}, "notes_on_the_results": {"notes": ["No polarisation or barrier is given. The reference is a non-polar structure halfway to the reversed crystal, but it has no gap, or one under 0.15 eV, in r²SCAN+rVV10 (whose gaps are usually too narrow). Each atom is taken straight to a nearby place of its kind in the reversed copy, so routes on which a group turns far, and most on which layers slide, aren't tried.", "A far one, in space group I4/mmm, lies 20.8 meV per atom above the crystal. It gives no polarisation, since it has no gap, or one under 0.15 eV, in r²SCAN+rVV10 (whose gaps are usually too narrow).", "The remaining notes are on the crystal's structure and ground state.", "The crystal's relaxation began in space group P1 with 4 atoms in the primitive cell, and ended within 0.03 Å of the higher symmetry of space group C2.", "Another structure of this formula, one built by analogy with a form of SbTe, in space group P-3m1, lies 61 meV per atom below the crystal."]}, "run_times": {"this_property": ["r²SCAN+rVV10 relaxation, 7 runs (4 atoms): from 8 s (7×7×7 k-mesh, 2 steps) to 31 s (7×7×7 k-mesh, 14 steps) on 4 vCPUs (AMD EPYC), summing to 2.5 min.", "r²SCAN+rVV10 relaxation, 3 runs (4 atoms): from 14 s (320 k-points, 13 steps) to 32 s (2,048 k-points, 9 steps) on 16 vCPUs (AMD EPYC), summing to 61 s.", "r²SCAN+rVV10 single point with band energies, 2 runs (4 atoms, 192 k-points): 9 s (bands at 299 k-points) and 19 s (bands at 1,804 k-points) on 16 vCPUs.", "r²SCAN+rVV10 single point with band energies, 2 runs (4 atoms, 192 k-points): 7 s (bands at 44 k-points) and 8 s (bands at 45 k-points) on 4 vCPUs (AMD EPYC).", "The learned potential PET-OMat, screening of polarisation-switching paths (4 atoms, 2 paths): 11 s on 4 vCPUs (AMD EPYC).", "Together these used 36 vCPU-minutes."]}}